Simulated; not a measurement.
{"formula": "Nb4Fe2N", "space_group": "Fd-3m", "property": "phonon-limited electrical resistivity", "method": {"name": "An attempt at harmonic phonons and their coupling to each spin's electrons by linear response in PBEsol, without spin–orbit coupling, and then at the Boltzmann equation with the spins held as they came out, whose result our own script scales to the converged plasma energies", "program": "dft"}, "notes": ["Magnons and disorder of the spins are left out. They add to the resistivity and mix the two spins' currents, the more so the nearer the ordering temperature is, which isn't calculated here.", "These numbers are for spins that are held in order, which can itself make directions differ. If the real crystal orders only below 300 K, or not at all, then at 300 K its current isn't polarised, and any disordered moments may scatter more than the phonons do.", "It's in PBEsol since we don't run r²SCAN's linear response on magnets.", "The remaining notes are on the crystal's structure and ground state.", "r²SCAN can give a metal moments that are too large, or that the real one lacks, and can choose the wrong order."], "caution": "Some of these results are doubtful; see the notes after them.", "values": {"resistivity_300K_microohm_cm": null}, "structure": {"origin_choice": 2, "cell": {"a": 11.687}, "sites": [["Nb", "16c", 0, 0, 0], ["Nb", "48f", 0.4403, 0.125, 0.125], ["Fe", "32e", 0.2065, 0.2065, 0.2065], ["N", "16d", 0.5, 0.5, 0.5]], "relaxed_in": "r²SCAN", "starting_structure": "a calculated one from the Materials Project"}, "ground_state": {"method": "r²SCAN", "program": "dft", "energy_above_hull_meV_per_atom": 0, "magnetic_order": "ferromagnetic"}, "notes_on_the_results": {"notes": ["No value is given. Its Fermi surface has features that are too fine for the mesh. There were 2 runs, in which the phonons' mesh, the k-points and the Fermi surface's mesh stood for supercells of the following widths. At 12, 35 and 92 Å, the Fermi surface wasn't well resolved. At 12, 35 and 139 Å, the same happened. No larger mesh was tried, by our limits on a calculation's memory and time.", "The run's numbers follow all the same. They may be far off.", "The DFT code relaxed the crystal again in PBEsol, starting from the ground state's magnetic order, where its volume is 3.6% smaller. The moments within its atoms' spheres are 31% below the ground state's, and its net moment is 3.84 μB per formula unit, against the ground state's 4.82. Linear response gave its harmonic phonons and their coupling to each spin's electrons, on a mesh that stands for a supercell 12 Å wide.", "With the spins held as they came out, the Boltzmann equation gives a perfect crystal 231 μΩ cm from phonons at 300 K. The mean free path, weighted by the current, is 2.11 nm. That is so short that a real crystal's resistivity would begin to saturate.", "Carriers, in PBEsol: those of the majority spin have a plasma energy of 1.03 eV and 0.28 states per eV per atom, with λ = 0.30 and λ_tr = 0.30. Those of the minority have a plasma energy of 1.14 eV and 0.43 states per eV per atom, with λ = 0.60 and λ_tr = 0.62. λ_tr counts each collision by how much it turns the current.", "By Ziman's formula, each spin's conductivity goes as its plasma energy squared over λ_tr. If only phonons scatter, and no collision flips a spin, the current's spin polarisation is then +25%.", "By Drude's formula, the resistivity is scaled from the plasma energies on the Fermi surface's mesh to the converged ones. On half as many points along each axis of that mesh, it differs by 10%. For a spin that carries much of the current, the density of states on the mesh for the Fermi surface is 23% below the converged one, so λ is probably about as much too low. These numbers are from the run at 12, 35 and 139 Å. At q = (0.5, 0.5, 0.5) in the reciprocal axes of the cell that is given, where a distortion would double the primitive cell, the phonons are merely interpolated, so an instability there could be missed."], "on_the_method": {"known_error": "It leaves out magnons and disorder of the spins, and in our tests it gave 0.24 to 0.79 times the measured resistivities of seven magnets that are ordered at 300 K, and Fe's current a polarisation of 21%, against 77% measured in a film (arXiv:2412.20531). Those runs had passed the checks that this one failed."}}, "run_times": {"this_property": ["PBEsol single point (28 atoms, 3×3×3 k-mesh, spin-polarised): 16 s on 4 vCPUs (AMD EPYC).", "PBEsol single point (28 atoms, 6×6×6 k-mesh, spin-polarised): 14 s on 16 vCPUs (Intel Xeon).", "PBEsol relaxation (28 atoms, 5×5×5 k-mesh, spin-polarised, 5 steps): 26 s on 16 vCPUs (Intel Xeon).", "PBEsol DFPT electron–phonon coupling with its ground state and Boltzmann resistivity, 2 runs (28 atoms, 108 k-points, 4-point q-mesh, spin-polarised): 5.4 h (2,048-point fine k- and q-mesh) and 6.9 h (6,912-point fine k- and q-mesh) on 60 vCPUs.", "Together these used 738 vCPU-hours."]}}